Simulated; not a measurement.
{"series": "Loss of NEtMe from M(NEtMe)5 as a radical, in the gas", "what_changes": "the central atom, M", "about": "These values are gathered from the members' own records, and the series may have further members that aren't given here. A pair of members is compared in the methods that have both. The methods disagree on it if two put it in opposite orders, each by more than any stated margin, and it's otherwise too close to tell if one is within that margin. Signs are counted likewise. A percentage is null where the mean size is within the margin. Agreement between methods doesn't show that they're right.", "quantities": [{"quantity": "the reaction's enthalpy at 298 K, in kJ/mol", "methods_and_checks": ["Single points, in Gaussian bases, on PBE0-D3(BJ) structures, with shared vibrational and spin–orbit terms. CCSD(T) is in a triple-zeta basis, with MP2's correction to quadruple zeta. A member may never have been made. The check that follows covers only the members that are marked as within it. On 30 measured transition metals' bond enthalpies (nearly all to F, Cl or methyl, and none of them to Zr or Hf), ωB97M-V is off by a mean of 18 kJ/mol (4.8%), and passes the marks that were set beforehand."], "members": [{"member": "Nb(NEtMe)5", "ωB97M-V": 205.2, "PBE0-D3(BJ)": 194.0, "r²SCAN-D4": 207.4, "ωB97M(2)": 232.9}, {"member": "Ta(NEtMe)5", "ωB97M-V": 272.9, "PBE0-D3(BJ)": 260.8, "r²SCAN-D4": 267.0, "ωB97M(2)": 295.8}, {"member": "Mo(NEtMe)5", "ωB97M-V": 108.8, "PBE0-D3(BJ)": 113.9, "r²SCAN-D4": 133.6, "ωB97M(2)": 131.1}, {"member": "W(NEtMe)5", "ωB97M-V": 185.3, "PBE0-D3(BJ)": 177.4, "r²SCAN-D4": 185.1, "ωB97M(2)": 194.1}], "agreement": {"margin": 4.0, "all methods": {"on_each_member's_sign": {"agree": 4, "disagree": 0}, "on_each_pair's_order": {"agree": 6, "disagree": 0}}, "PBE0-D3(BJ) against ωB97M-V": {"on_each_member's_sign": {"agree": 4, "disagree": 0}, "on_each_pair's_order": {"agree": 6, "disagree": 0}, "mean_difference": -6.52, "mean_absolute_difference_as_percent_of_the_mean_size": 4.7, "mean_absolute_difference_in_changes_between_members_as_percent_of_their_mean_size": 10.7}, "r²SCAN-D4 against ωB97M-V": {"on_each_member's_sign": {"agree": 4, "disagree": 0}, "on_each_pair's_order": {"agree": 6, "disagree": 0}, "mean_difference": 5.23, "mean_absolute_difference_as_percent_of_the_mean_size": 4.3, "mean_absolute_difference_in_changes_between_members_as_percent_of_their_mean_size": 18.4}, "ωB97M(2) against ωB97M-V": {"on_each_member's_sign": {"agree": 4, "disagree": 0}, "on_each_pair's_order": {"agree": 6, "disagree": 0}, "mean_difference": 20.4, "mean_absolute_difference_as_percent_of_the_mean_size": 10.6, "mean_absolute_difference_in_changes_between_members_as_percent_of_their_mean_size": 11.2}}}, {"quantity": "the length of the bond that breaks, in Å", "methods_and_checks": ["Relaxed in PBE0-D3(BJ), in the DFT code. On 33 measured gas-phase bond lengths, PBE0-D3(BJ) is off by a mean of 0.009 Å (0.5%), and passes the marks that were set beforehand."], "members": [{"member": "Nb(NEtMe)5", "PBE0-D3(BJ)": 2.043}, {"member": "Ta(NEtMe)5", "PBE0-D3(BJ)": 2.04}, {"member": "Mo(NEtMe)5", "PBE0-D3(BJ)": 2.117}, {"member": "W(NEtMe)5", "PBE0-D3(BJ)": 2.115}]}]}